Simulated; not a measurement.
{"formula": "Sr6Bi2Ga12O27", "space_group": "R3", "property": "spin–orbit splittings at the band edges", "method": {"name": "r²SCAN with spin–orbit coupling", "program": "dft", "known_error": "In our tests on 11 semiconductors with no atom heavier than tellurium, r²SCAN's split-off energies were typically 5% under the measured ones (in Carrier and Wei, arXiv:cond-mat/0403409), while its gaps are usually too narrow, and its spin splittings have had only one test against measurement (Sakano et al., arXiv:1205.3005)."}, "notes": ["The bands, and so the gap, were made self-consistent with spin–orbit coupling, with no atom moved.", "Coordinates of k are in the reciprocal axes of the conventional cell.", "The remaining notes are on the crystal's structure and ground state.", "With spin–orbit coupling a gap in r²SCAN is usually too narrow, so it needn't be nearer the real one than the gap without."], "caution": "The crystal's structure or ground state is in some doubt; see the notes after the results.", "structure": {"cell": {"a": 18.149, "c": 7.254}, "sites": [["Sr", "9b", 0.0837, 0.5226, 0], ["Sr", "9b", 0.1943, 0.7768, 0.816], ["Bi", "3a", 0, 0, 0.0135], ["Bi", "3a", 0, 0, 0.4271], ["Ga", "9b", 0.0218, 0.2821, 0.9594], ["Ga", "9b", 0.072, 0.6874, 0.1804], ["Ga", "9b", 0.0751, 0.875, 0.7829], ["Ga", "9b", 0.1948, 0.0745, 0.7008], ["O", "9b", 0, 0.088, 0.2238], ["O", "9b", 0.0152, 0.7395, 0.2696], ["O", "9b", 0.0329, 0.1494, 0.6213], ["O", "9b", 0.0494, 0.5909, 0.3052], ["O", "9b", 0.0685, 0.3901, 0.8704], ["O", "9b", 0.0741, 0.5172, 0.6346], ["O", "9b", 0.1278, 0.3862, 0.5053], ["O", "9b", 0.1498, 0.1196, 0.8705], ["O", "9b", 0.187, 0.7656, 0.1739]], "relaxed_in": "r²SCAN", "starting_structure": "a guess, made by putting other elements into another crystal's structure, and relaxing or resizing it with learned potentials"}, "values": {"r²SCAN_gap_without_the_coupling_eV": 3.62, "r²SCAN_gap_with_the_coupling_eV": 3.35, "valence_top_at": "zone-boundary point k = (0, 1, 0.5)", "conduction_bottom_at": "near k = (0.71, 0.25, 0.02)", "valence_spin_splitting_meV": 0, "valence_spin_splitting_coefficient_α_eV_Å": "under 0.05", "conduction_spin_splitting_meV": 28, "conduction_spin_splitting_coefficient_α_eV_Å": 0.17}, "ground_state": {"method": "r²SCAN", "program": "dft", "energy_above_hull_meV_per_atom": 0, "magnetic_order": "none"}, "notes_on_the_results": {"notes": ["Without the coupling, neither edge is a threefold level that lies clear of the other bands, so no split-off energy is given.", "Spins at the valence edge: the band's two branches lie within 1 meV of each other. Near the zone-boundary point k = (0, 1, 0.5) they have no splitting that is linear in k, or one with a coefficient under 0.05 eV Å. The fit gives about 0.007, which is too small to be resolved here.", "Spins at the conduction edge: the band's two branches lie 28 meV apart. The edge lies 0.094 Å⁻¹ from the zone-boundary point k = (0.5, 0.5, 0), where time reversal makes them meet, and 6.1 meV lower than the band there. Near that point they part by 2αk, with a linear coefficient α of 0.17 eV Å roughly along [1 −1 3] and next to nothing across it. The spins keep mostly to one axis, along [0 0 1]. Their component along it makes up 98% of their squared length, with each direction of k weighted by its splitting squared. But the spin–orbit field that splits the branches keeps less to one axis than the spins do, since they follow it more fully along some axes than along others. The field's share, which is the largest α² over the sum of α² along α's three principal axes, is 93%, and counts as the overall share. Rashba's pattern makes up 35% of the spins' squared length, with the same weights.", "The remaining notes are on the crystal's structure and ground state.", "The ground state's band edges weren't searched for again with spin–orbit coupling, so its gap with that may be too wide.", "Without spin–orbit coupling, a wide gap in r²SCAN of an oxide of Bi is typically within about 10% of the measured edge of absorption."]}, "run_times": {"this_property": ["r²SCAN+SOC single point with band energies (47 atoms, 16 k-points, with a search for the band edges over many further k-points): 3.8 min on 16 vCPUs (AMD EPYC)."]}}